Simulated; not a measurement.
{"formula": "Hf4InN", "space_group": "P2/m", "property": "Bader charges", "method": {"name": "r²SCAN, with Bader's analysis of the density", "program": "our DFT code", "known_error": "In our tests on over 100 crystals, our DFT code's and VASP's mean charges of an element differed by 0.01 e in the median, and by about 0.3 e at most, in perchlorates, where our DFT code's match a calculation with all the electrons."}, "notes": ["Sites are numbered by element in the order of the structure's list, and are given only where an element's atoms differ by 0.05 e or more.", "A Bader charge is not an oxidation state: in a salt it's usually smaller, and in an alloy it also counts how the atoms share the space.", "Our own script averages the atoms' charges, and gives any maximum of the density on a bond between two like atoms of a non-metal or metalloid to those atoms.", "Electrons between the atoms, as in an electride, count as an atom's unless the density has a maximum there.", "The values leave out spin–orbit coupling."], "values": {"mean_charges_e": {"Hf": 0.74, "In": -0.94, "N": -2.03}, "charges_of_unlike_sites_e": {"Hf1": 0.56, "Hf2": 1.46, "Hf3": 0.37, "Hf4": 0.65, "Hf5": 0.94}, "mean_basin_volumes_Å3": {"Hf": 18.8, "In": 25.6, "N": 11.8}}, "structure": {"cell": {"a": 5.418, "b": 3.227, "c": 13.006, "beta": 98.61}, "sites": [["Hf", "1a", 0, 0, 0], ["Hf", "1e", 0.5, 0.5, 0], ["Hf", "2m", 0.1375, 0, 0.3981], ["Hf", "2m", 0.4442, 0, 0.2105], ["Hf", "2n", 0.0678, 0.5, 0.8041], ["In", "2n", 0.349, 0.5, 0.5997], ["N", "2m", 0.2896, 0, 0.8997]], "relaxed_in": "r²SCAN", "starting_structure": "a calculated one from the Alexandria database"}, "ground_state": {"method": "r²SCAN", "program": "our DFT code", "energy_above_hull_meV_per_atom": 70, "magnetic_order": "none"}, "run_times": {"this_property": ["Our DFT code, r²SCAN single point with Bader charges (12 atoms, 420 k-points): 34 s on 16 vCPUs (AMD EPYC)."]}}